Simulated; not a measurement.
{"material": "amorphous SiO₂/largely crystalline HfO₂ with an oxide layer of 75% Zr and 25% Pm", "family": "dipole layers between amorphous silica and largely crystalline hafnia", "design": {"dopant": "Zr", "codopant": "Pm", "share": 25}, "added_cations_1e14_per_cm2": {"Pm": 1.81, "Zr": 5.44}, "method": "Learned potentials made this structure. NEP89 quenched the two films, and PET-MAD relaxed them, and then, with every mass set to 25 u, melted the middle of the stack at 5000 K, held it at 3200 K for 4.5 ps, cooled it to 1400 K in 9 ps and then to 100 K, and relaxed it. r²SCAN in our DFT code at 500 eV (PAW, Γ point, dipole correction) then relaxed it for up to 12 steps, towards 0.12 eV/Å. Atoms tagged 0 stayed where the potentials put them, and those tagged 2 moved as one body. The undoped stacks' and crystalline oxides' values were calculated beforehand in our DFT code, with the same PAW files. A threshold shift is the vacuum step of a blank, which is the same stack with a layer of HfO₂, less this stack's. The learned potential is poor for open 4f shells, so it melted La in place of Pm, and only the DFT relaxation tells the two apart. There Pm is trivalent, with its 4f electrons held in the core, so their levels are left out of the gap.", "check_against_measurements": "This method missed its check: for six elements, differences between mean shifts were 0.32 V off, where 0.25 was allowed and predicting no change gives 0.44. That supports a large change's direction, and not its size. The other quantities are unchecked. No measured shift was compared for Pm. No measured shift was compared for Zr.", "limits": "There is no silicon channel, gate metal or fixed charge, and the layer was put at the interface by hand. The potentials have no explicit long-range electrostatics. PET-MAD's energies favour large dipoles more than r²SCAN's do, so it probably exaggerates differences between layers. The slab's free faces can set its gap. The melt's height is fixed by an assumed volume for each oxide, which the added thickness mostly repeats.", "note": "This is one small glass. Its step scatters from glass to glass by 0.6 to 1.2 V, depending on the layer, so only the mean of many is a prediction. A state's shares are as our DFT code divides it among the atoms, and another division would give other shares.", "caution": "Some of these results are doubtful; see the notes after them.", "zero_of_the_shifts": "The blank only adds HfO₂ to HfO₂, which should shift nothing, yet its vacuum step lies 0.26 ± 0.05 V from that of the stack with no layer, for an unknown cause. So the zero of these shifts is unsure by about that much, and those from the blank were mostly more negative than the measured ones. This layer's mean shift is negative from the blank and positive from the stack with no layer, so the calculation doesn't show which way it moves a threshold.", "threshold_shift_of_all_cells_V": {"mean": -0.224, "standard_error": 0.069, "cells": 126, "mean_from_the_stack_with_no_layer": 0.037}, "r2SCAN": {"vacuum_step_hafnia_less_silica_eV": -1.143, "slab_gap_eV": 4.124, "highest_filled_state_shares": {"O": 0.94, "Si": 0.0, "Hf": 0.05, "Zr": 0.01, "Pm": 0.0}, "lowest_empty_state_shares": {"O": 0.38, "Si": 0.0, "Hf": 0.26, "Zr": 0.34, "Pm": 0.01}, "threshold_shift_V": 0.369, "largest_force_left_eV_per_angstrom": 0.085, "dopants": {"Pm": {"effective_coordination_number": 5.07, "oxygen_bond_angstrom": 2.345, "share_of_its_oxygens_on_Si": 0.58, "share_of_its_oxygens_on_Hf": 0.25}, "Zr": {"effective_coordination_number": 5.35, "oxygen_bond_angstrom": 2.09, "share_of_its_oxygens_on_Si": 0.32, "share_of_its_oxygens_on_Hf": 0.6}}, "Si_O_Si_bridges": 42, "oxygens_on_one_Si": 12, "O_O_bonds": 0}, "structure_from_the_learned_potentials": {"cell_angstrom": [10.5, 10.5, 29.0], "elements": "O O O O O O Si O O O O Si O Si O O O O O O Si Si O O O Si O O Si Si O O Si O O O Si Si O O O Si O Si O Si O O O O O Si Si Si O O Si Si O Si O Si O Si O O O Si O O O Si O O O Hf O O O Hf Hf Hf O O O Hf Hf O O O O O O O O O O O Hf O O Hf O Hf O Hf O O Hf Hf O O Hf O O Hf Hf Hf O O O O O Hf Hf Hf O O O O O O Hf O O O Hf Hf O O Hf Hf O O O O O Zr O O O Zr O O O O Pm O O O Zr Zr Zr Zr Pm O O", "tags": "10001101011011010100010001101011110100110100101110011000110110110010001012112222121121221212222111111221211221212112211222212111121221121112221211111111111111111111111", "positions_angstrom": [[9.492, 6.691, 14.4], [0.661, 9.747, 8.071], [6.392, 0.08, 5.807], [7.056, 6.276, 7.696], [9.572, 0.863, 12.592], [6.771, 4.037, 9.498], [3.548, 4.322, 8.318], [1.704, 0.498, 12.775], [1.014, 5.761, 5.448], [2.09, 9.026, 10.474], [6.55, 7.724, 12.043], [2.032, 4.522, 5.747], [2.746, 6.925, 11.478], [6.42, 10.098, 9.688], [0.21, 8.219, 5.953], [8.67, 2.198, 9.389], [8.786, 9.761, 6.796], [0.189, 7.351, 10.318], [6.623, 9.384, 8.221], [3.448, 2.837, 8.966], [7.683, 5.137, 8.627], [1.386, 7.79, 11.266], [4.848, 4.446, 7.349], [6.923, 8.059, 5.871], [3.56, 4.6, 5.096], [10.276, 6.063, 9.434], [3.655, 5.388, 9.521], [0.083, 6.417, 7.86], [1.584, 10.14, 9.364], [8.781, 2.547, 7.821], [7.705, 9.612, 10.586], [2.615, 4.364, 11.737], [2.401, 0.976, 14.191], [1.726, 0.486, 15.62], [0.452, 0.403, 5.693], [0.691, 2.648, 11.571], [10.4, 6.648, 6.25], [6.131, 1.59, 6.374], [0.564, 4.852, 10.188], [9.047, 9.059, 17.73], [1.228, 3.154, 5.298], [0.991, 4.196, 11.656], [7.602, 1.926, 6.933], [0.953, 1.858, 6.26], [8.931, 8.56, 12.64], [5.069, 4.354, 5.742], [8.688, 5.871, 9.657], [5.099, 9.591, 10.441], [7.376, 2.647, 11.699], [2.431, 1.623, 6.869], [10.278, 2.245, 7.314], [0.459, 1.098, 11.836], [7.237, 2.557, 10.109], [3.51, 1.493, 8.061], [5.62, 2.829, 5.422], [5.017, 1.381, 7.527], [7.517, 9.053, 12.098], [5.881, 6.504, 12.918], [8.871, 6.285, 5.763], [3.536, 5.529, 11.132], [0.626, 0.51, 10.324], [7.275, 6.494, 6.105], [4.963, 5.678, 11.835], [10.027, 8.07, 13.684], [2.263, 4.556, 7.359], [8.531, 4.134, 7.689], [6.346, 1.248, 9.732], [10.399, 9.663, 6.626], [6.222, 5.468, 5.35], [3.064, 0.186, 8.87], [0.908, 8.057, 12.792], [7.186, 9.444, 6.686], [6.104, 2.136, 14.331], [4.076, 10.211, 23.892], [0.666, 6.602, 20.078], [9.289, 8.119, 19.712], [9.312, 2.564, 21.891], [7.572, 7.77, 23.847], [7.578, 10.213, 23.895], [5.824, 3.812, 23.475], [5.863, 2.651, 19.709], [7.575, 1.153, 22.37], [0.406, 3.917, 19.308], [4.756, 9.621, 16.86], [4.074, 2.518, 23.842], [2.194, 2.689, 16.448], [4.078, 6.398, 22.369], [9.325, 0.034, 22.081], [2.551, 6.704, 18.307], [4.073, 4.961, 23.9], [9.16, 1.571, 18.095], [2.318, 2.558, 21.889], [0.579, 4.958, 23.904], [9.32, 7.812, 21.889], [5.827, 0.035, 22.077], [0.609, 4.143, 16.213], [8.216, 5.302, 16.48], [4.099, 3.871, 19.901], [2.235, 2.82, 19.766], [7.512, 6.663, 20.256], [7.806, 3.891, 19.711], [5.828, 9.063, 23.467], [5.821, 2.561, 21.886], [4.183, 5.386, 18.507], [7.574, 4.962, 23.904], [9.42, 2.539, 19.775], [4.509, 5.72, 16.362], [0.569, 2.516, 23.845], [9.322, 3.812, 23.479], [5.794, 8.025, 19.875], [5.827, 5.282, 22.085], [3.996, 1.392, 20.179], [7.575, 6.401, 22.374], [4.12, 9.186, 19.749], [0.434, 9.122, 19.966], [2.329, 9.06, 23.467], [0.579, 6.395, 22.372], [3.841, 0.2, 18.433], [0.501, 7.121, 16.709], [2.334, 7.807, 21.882], [7.568, 2.519, 23.847], [4.082, 7.768, 23.84], [9.327, 5.285, 22.092], [2.152, 8.133, 19.77], [4.075, 1.149, 22.367], [7.494, 5.444, 18.548], [4.188, 6.598, 20.254], [7.576, 1.403, 20.222], [0.634, 1.562, 20.335], [0.584, 7.766, 23.839], [10.168, 8.964, 15.029], [2.327, 5.28, 22.082], [9.326, 9.064, 23.472], [4.183, 2.151, 16.426], [9.235, 6.538, 18.354], [0.577, 10.207, 23.898], [7.772, 0.223, 18.092], [1.431, 8.927, 16.275], [2.54, 4.175, 17.91], [2.323, 0.032, 22.078], [0.574, 1.148, 22.372], [2.325, 3.811, 23.475], [2.942, 8.227, 15.398], [5.828, 7.81, 21.882], [0.264, 4.78, 12.971], [7.421, 9.21, 19.613], [6.747, 5.498, 13.766], [5.376, 0.751, 15.633], [8.604, 3.154, 14.462], [2.34, 2.572, 14.425], [7.262, 0.43, 16.173], [8.82, 7.521, 16.357], [4.885, 7.419, 13.861], [3.904, 0.304, 14.086], [5.8, 1.112, 18.338], [2.225, 9.392, 18.056], [6.225, 4.158, 15.5], [5.9, 4.121, 18.099], [2.277, 1.58, 18.17], [6.931, 7.837, 15.885], [4.873, 7.632, 15.938], [7.815, 1.641, 13.309], [0.843, 5.617, 18.097], [9.808, 4.65, 14.76], [4.154, 9.202, 12.327], [6.816, 10.207, 13.02], [5.854, 6.803, 18.257]]}, "structure_after_r2SCAN": {"cell_angstrom": [10.5, 10.5, 29.0], "elements": "O O O O O O Si O O O O Si O Si O O O O O O Si Si O O O Si O O Si Si O O Si O O O Si Si O O O Si O Si O Si O O O O O Si Si Si O O Si Si O Si O Si O Si O O O Si O O O Si O O O Hf O O O Hf Hf Hf O O O Hf Hf O O O O O O O O O O O Hf O O Hf O Hf O Hf O O Hf Hf O O Hf O O Hf Hf Hf O O O O O Hf Hf Hf O O O O O O Hf O O O Hf Hf O O Hf Hf O O O O O Zr O O O Zr O O O O Pm O O O Zr Zr Zr Zr Pm O O", "tags": "10001101011011010100010001101011110100110100101110011000110110110010001012112222121121221212222111111221211221212112211222212111121221121112221211111111111111111111111", "positions_angstrom": [[9.626, 6.931, 14.055], [0.661, 9.747, 8.071], [6.392, 0.08, 5.807], [7.056, 6.276, 7.696], [9.892, 1.132, 12.661], [6.789, 4.048, 9.521], [3.548, 4.322, 8.318], [1.999, 0.553, 12.557], [1.014, 5.761, 5.448], [2.132, 9.038, 10.369], [7.113, 7.754, 11.829], [2.032, 4.522, 5.747], [2.936, 7.025, 11.364], [6.432, 10.166, 9.671], [0.21, 8.219, 5.953], [8.672, 2.186, 9.378], [8.786, 9.761, 6.796], [0.258, 7.292, 10.333], [6.623, 9.384, 8.221], [3.448, 2.837, 8.966], [7.683, 5.137, 8.627], [1.514, 7.779, 11.152], [4.848, 4.446, 7.349], [6.923, 8.059, 5.871], [3.56, 4.6, 5.096], [10.32, 6.028, 9.414], [3.718, 5.468, 9.421], [0.083, 6.417, 7.86], [1.584, 10.165, 9.323], [8.781, 2.547, 7.821], [7.828, 9.853, 10.452], [2.854, 4.507, 11.684], [2.705, 1.155, 13.926], [1.924, 0.668, 15.285], [0.452, 0.403, 5.693], [1.087, 2.701, 11.408], [10.4, 6.648, 6.25], [6.131, 1.59, 6.374], [0.737, 4.849, 10.058], [9.432, 9.33, 17.335], [1.228, 3.154, 5.298], [1.244, 4.263, 11.523], [7.602, 1.926, 6.933], [0.953, 1.858, 6.26], [9.33, 8.938, 12.294], [5.069, 4.354, 5.742], [8.742, 5.824, 9.654], [5.204, 9.574, 10.518], [7.517, 2.603, 11.702], [2.431, 1.623, 6.869], [10.278, 2.245, 7.314], [0.684, 1.21, 11.744], [7.259, 2.559, 10.131], [3.51, 1.493, 8.061], [5.62, 2.829, 5.422], [5.017, 1.381, 7.527], [7.782, 9.23, 11.939], [6.197, 6.691, 12.62], [8.871, 6.285, 5.763], [3.754, 5.653, 11.019], [0.636, 0.536, 10.277], [7.275, 6.494, 6.105], [5.236, 5.885, 11.558], [10.239, 8.298, 13.416], [2.263, 4.556, 7.359], [8.531, 4.134, 7.689], [6.288, 1.315, 9.715], [10.399, 9.663, 6.626], [6.222, 5.468, 5.35], [3.064, 0.186, 8.87], [1.193, 8.142, 12.694], [7.186, 9.444, 6.686], [6.255, 2.401, 14.17], [4.403, 10.451, 23.447], [1.005, 6.832, 19.64], [9.633, 8.377, 19.3], [9.639, 2.805, 21.445], [7.899, 8.011, 23.401], [7.905, 10.454, 23.449], [6.15, 4.052, 23.029], [6.195, 2.86, 19.25], [7.902, 1.394, 21.924], [0.728, 4.162, 18.919], [5.132, 9.744, 16.537], [4.401, 2.758, 23.396], [2.339, 2.853, 16.131], [4.405, 6.639, 21.923], [9.652, 0.275, 21.635], [2.879, 6.929, 17.848], [4.4, 5.202, 23.455], [9.508, 1.84, 17.632], [2.645, 2.798, 21.444], [0.906, 5.198, 23.459], [9.647, 8.052, 21.444], [6.154, 0.276, 21.632], [0.796, 4.325, 15.935], [8.47, 5.552, 16.134], [4.425, 4.109, 19.476], [2.533, 3.075, 19.363], [7.825, 6.92, 19.828], [8.126, 4.13, 19.288], [6.155, 9.304, 23.021], [6.148, 2.802, 21.441], [4.491, 5.607, 18.085], [7.9, 5.203, 23.459], [9.742, 2.783, 19.342], [4.823, 5.906, 15.954], [0.896, 2.756, 23.4], [9.649, 4.053, 23.034], [6.098, 8.307, 19.425], [6.154, 5.523, 21.639], [4.34, 1.636, 19.696], [7.902, 6.642, 21.929], [4.439, 9.45, 19.311], [0.798, 9.34, 19.544], [2.656, 9.301, 23.022], [0.906, 6.636, 21.927], [4.098, 0.498, 17.953], [0.806, 7.28, 16.25], [2.661, 8.048, 21.437], [7.895, 2.76, 23.402], [4.409, 8.009, 23.395], [9.654, 5.526, 21.647], [2.527, 8.361, 19.332], [4.402, 1.39, 21.922], [7.799, 5.696, 18.161], [4.487, 6.856, 19.812], [7.915, 1.635, 19.764], [0.931, 1.808, 19.918], [0.911, 8.007, 23.394], [10.375, 9.189, 14.759], [2.654, 5.52, 21.637], [9.653, 9.305, 23.027], [4.288, 1.991, 16.238], [9.545, 6.797, 17.954], [0.904, 10.448, 23.452], [8.139, 0.478, 17.624], [1.718, 9.115, 15.887], [2.856, 4.37, 17.483], [2.65, 0.272, 21.633], [0.901, 1.388, 21.926], [2.652, 4.052, 23.029], [3.252, 8.514, 14.945], [6.155, 8.051, 21.437], [0.439, 4.862, 12.777], [7.738, 9.456, 19.145], [6.955, 5.655, 13.532], [5.678, 0.871, 15.298], [8.752, 3.373, 14.379], [2.645, 2.75, 14.135], [7.68, 0.701, 15.66], [9.097, 7.783, 16.006], [5.194, 7.68, 13.481], [4.189, 0.474, 13.796], [6.184, 1.343, 17.842], [2.554, 9.611, 17.615], [6.539, 4.361, 15.227], [6.219, 4.332, 17.679], [2.42, 1.779, 17.839], [7.222, 8.098, 15.519], [5.192, 7.832, 15.573], [8.072, 1.697, 13.369], [1.158, 5.847, 17.691], [9.951, 4.876, 14.539], [3.984, 9.255, 12.256], [7.138, 10.293, 12.995], [6.148, 7.029, 17.834]]}, "notes_on_the_results": {"known_limit": "Where our DFT code holds a lanthanide's 4f shell in the core, it uses pslibrary's PAW files with an added f projector. That projector was set by agreement with VASP, so a repeat in VASP isn't wholly independent. "}, "run_times": ["melt and quench of 2 cells with the learned potential PET-MAD, 64 runs (167 atoms): 2,367 to 5,759 s each on 4 vCPUs (AMD EPYC, Intel Xeon).", "r²SCAN relaxation in our DFT code, 127 runs (167 atoms): 127 to 958 s each on 16 vCPUs (AMD EPYC, Intel Xeon).", "HSE06 single point in our DFT code, 4 runs (167 atoms): 510 to 1,216 s each on 16 vCPUs (AMD EPYC, Intel Xeon)."]}